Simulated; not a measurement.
{"formula": "ZnS", "space_group": "F-43m", "property": "the electronic and static permittivities, Born charges and optical vibrations at Γ", "method": {"name": "the dielectric response, starting from the crystal as relaxed in revPBE+D3", "program": "our DFT code", "run_in": "revPBE+D3", "as_run": ["Our DFT code calculated the response to a field and the vibrations at Γ by perturbation theory in revPBE+D3, for the relaxed crystal. The k-mesh may be coarse for the vibrations. It wasn't refined further, since a small error in their forces would change the static permittivity by under 4%."], "by_quantity": ["birefringence: revPBE+D3, of the electrons alone, at long wavelengths; in size", "refractive index: revPBE+D3, of the electrons alone, at long wavelengths"], "in_general": "Perturbation theory gives the electronic permittivity and, except in most magnets, the Born charges. Where it can't take the ground state's functional, another stands in. Harmonic vibrations give the ions' part. Against measurements, r²SCAN's electronic permittivity was typically 5% off (HSE06's 2%), at worst 31% high or 66% low, and the top frequency 3%. Across 120 crystals, r²SCAN's static permittivity was typically 4% off below 20, and 21% above. Our DFT code gives the electrons' response and force constants. A repeat uses VASP. Our own scripts take slopes where runs give only forces or Berry phases, impose symmetry and sum rules, find the modes, and apply Gonze and Lee's formulas."}, "notes": ["Our DFT code calculated the response to a field and the vibrations at Γ by perturbation theory in revPBE+D3, for the relaxed crystal. The k-mesh may be coarse for the vibrations. It wasn't refined further, since a small error in their forces would change the static permittivity by under 4%."], "structure": {"cell": {"a": 5.352}, "sites": [["Zn", "4a", 0, 0, 0], ["S", "4c", 0.25, 0.25, 0.25]], "relaxed_in": "revPBE+D3", "starting_structure": "a measured one from the Crystallography Open Database"}, "values": {"electronic_permittivity": 5.81, "static_permittivity": 8.6, "refractive_index": 2.41, "birefringence": 0, "lowest_optical_vibration_at_Γ_in_cm⁻¹": 286, "highest_vibration_at_Γ_without_the_longitudinal_shift_in_cm⁻¹": 286, "highest_vibration_at_Γ_with_the_longitudinal_shift_in_cm⁻¹": 348}, "notes_on_the_results": {"notes": ["Electronic permittivity ε∞, with the ions held: 5.81. Well below the gap and above the vibrations, the mean gives a refractive index of 2.410.", "Born charges in e, as means over directions: Zn +1.95, S −1.95.", "Static permittivity, with the ions free and the cell held: 8.61. The ions' part comes from the vibration at 286 cm⁻¹, whose kinetic energy is 67% S and 33% Zn.", "Optical vibrations at Γ, without the longitudinal shift, in cm⁻¹: 286* (×3). Those marked * are infrared-active. With the field that a long polar wave brings, the highest frequency in any direction is 348 cm⁻¹."]}, "run_times": {"this_calculation": ["Our DFT code, revPBE+D3 DFPT Γ-point phonons, permittivity and Born charges with their ground state (2 atoms, 7×7×7 k-mesh, 8×8×8 k-mesh for the field's response in a reduced basis): 28 s on 4 vCPUs (Intel Xeon)."]}}